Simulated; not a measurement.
{"formula": "Ag2SnTe2S", "space_group": "Cmc2_1", "property": "point defect", "of": {"defect": "Sb on Sn's site"}, "method": {"name": "r²SCAN+rVV10 supercell at one k-point, searched from several starting structures in PBEsol, corrected for its size, and set against HSE06's band edges", "program": "VASP 6.6.1, with our DFT code for the band edges and the permittivity, and pydefect 0.10.1 for the correction"}, "notes": ["Only the nearest neighbours are listed, so longer bonds may be left out.", "The remaining notes are on the crystal's structure and ground state.", "r²SCAN+rVV10 puts Cu's and Ag's filled d levels too high, so such a compound's gap is typically 0.6 to 1.1 eV too narrow, and can close."], "caution": "Some of these results are doubtful; see the notes after them.", "structure": {"cell": {"a": 13.343, "b": 7.507, "c": 7.085}, "sites": [["Ag", "8b", 0.1448, 0.1743, 0], ["Sn", "4a", 0, 0.3425, 0.4975], ["Te", "8b", 0.1694, 0.1762, 0.6142], ["S", "4a", 0, 0.3503, 0.1368]], "relaxed_in": "r²SCAN+rVV10", "starting_structure": "a calculated one from the Alexandria database"}, "values": {"host_band_gap_eV": 0.59, "stable_charges": null, "transition_levels": [{"charges": "0/-1", "above_valence_band_eV": null, "below_conduction_band_eV": null}], "formation_energy_with_fermi_level_at_valence_band_top_eV": {"0": null, "-1": 0.69}, "formation_energy_with_fermi_level_in_mid_gap_eV": null, "growth_for_these_energies": {"favours_the_defect": "most", "chemical_potentials_from_elements_at_0_K_eV": {"Sb": -0.33, "Sn": -0.71}, "in_equilibrium_with": ["the phases into which the crystal would decompose, in its place", "elemental Te", "solid Ag₂Te from the Materials Project", "solid AgSnTe₂ (structure by analogy)", "solid AgSb₆Te₁₀ (structure by analogy)"]}}, "ground_state": {"method": "r²SCAN+rVV10", "program": "our DFT code", "energy_above_hull_meV_per_atom": 72, "magnetic_order": "none"}, "notes_on_the_results": {"notes": ["Charges from +1 to −1 were calculated, in a supercell of 48 atoms whose images lie 10.3 Å apart. There, at one mean-value k-point, away from Γ, VASP relaxed ten defect structures with PBEsol, and then, with r²SCAN+rVV10, the best at each charge that the defect held. A relaxation stops, often at its first step in the second functional, once it is predicted to gain under 4 meV more in the first or 8 meV in the second, and that gain is counted. One that runs out of steps may have up to 50 meV left. The size correction (after Kumagai and Oba) uses a static permittivity of 12.3 to 13.9 by axis, from our DFT code's perturbation theory with r²SCAN. That functional gives this crystal a direct gap of only 0.28 eV, so the permittivity is a rough one, from a coarse k-mesh that avoids the points of high symmetry.", "Aligned by the mean electrostatic potential, HSE06's valence-band top lies 0.30 eV below r²SCAN+rVV10's, and its conduction-band bottom 0.14 eV above r²SCAN+rVV10's, whose gap is 0.15 eV with the supercell's settings. These values leave out spin–orbit coupling, which narrows the ground state's gap by 0.04 eV. Unless it is said below, a deep level stays put while those edges move, so its depth changes by that edge's shift.", "At a charge of −1, it has 2 S at 2.60 to 2.94 Å and 2 Te at 2.83 Å, where Sn had 2 S at 2.51 to 2.56 Å and 2 Te at 2.71 Å, and lies 0.5 Å off the site.", "These energies put the crystal 72 meV per atom above its competing phases of other formulas, so it is taken as level with them, which narrows the chemical potentials' range or fixes them.", "By a count of its electrons it could be a donor, but no run at a positive charge gave a state that is counted. r²SCAN's valence band lies above HSE06's, and may cover a donor level. So any level near that band may be wrong, and a positive charge may be stable. The hole at a charge of 0 may then be deep, so that charge's energy and levels aren't settled. That charge may be the lowest in mid-gap, so the energy there isn't settled.", "These numbers aren't settled, and are only for information. The charges that came out stable are 0 and −1. With the Fermi level at the valence-band top, the formation energy came out at 0.62 eV at a charge of 0. Counted from the valence-band top, the runs put the level (0/−1) at 0.07 eV. In mid-gap the formation energy came out at 0.39 eV.", "No growth is in equilibrium with so unstable a crystal. Its own atoms' chemical potentials are on average 0.07 eV higher than those that are used, and one element's may be many times that, which would shift the formation energies, but not the levels."], "on_the_method": {"known_error": "Twenty donors' levels were 0.15 eV from measured ones on average, but the seven deeper than 0.1 eV were 0.4 off and the worst 1.4; formation energies were 0.5 eV off for Schottky and Frenkel pairs, nearly all in halides, and a like calculation of neutral oxygen vacancies was 0.8 eV off."}}, "run_times": {"this_property": ["Our DFT code, r²SCAN single point, 2 runs (12 atoms): 15 s (36 k-points) and 29 s (120 k-points) on 4 vCPUs (AMD EPYC).", "Our DFT code, r²SCAN single point with band energies (12 atoms, 72 k-points, bands at 85 k-points): 23 s on 16 vCPUs (AMD EPYC).", "Our DFT code, r²SCAN single point with band energies, 2 runs (12 atoms, 72 k-points): 23 s (bands at 4 k-points) and 27 s (bands at 12 k-points) on 4 vCPUs (AMD EPYC).", "Our DFT code, HSE06 single point with band energies, 2 runs (12 atoms, 48 k-points): 3.9 min (bands at 3 k-points) and 4.5 min (bands at 4 k-points) on 16 vCPUs (AMD EPYC).", "Our DFT code, HSE06 single point (12 atoms, 48 k-points): 3.8 min on 16 vCPUs (AMD EPYC).", "Our DFT code, r²SCAN single point with band energies (12 atoms, 64 k-points, bands at 4 k-points): 20 s on 4 vCPUs (AMD EPYC).", "Our DFT code, r²SCAN DFPT permittivity and Born charges with their ground state (12 atoms, 3×3×3 k-mesh): 4.3 min on 16 vCPUs (AMD EPYC).", "Our DFT code, r²SCAN DFPT Γ-point phonons with their ground state (12 atoms, 3×3×3 k-mesh): 34 min on 16 vCPUs (AMD EPYC).", "pydefect, finite-size charge corrections, 9 runs: 3 s each on 4 vCPUs (AMD EPYC), summing to 27 s.", "Its runs, timed or not, include those on the perfect crystal, and any on an element, but not those behind its hull of competing phases."]}}